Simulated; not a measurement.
{"formula": "Zr2Mn3Ru", "space_group": "Cmcm", "property": "altermagnetism and spin splitting", "method": {"name": "r²SCAN", "program": "dft", "known_error": "Its classing of a given order agreed with a second analysis for all 137 antiferromagnets in our tests, so it is as sure as the calculated order and structure."}, "notes": ["The remaining notes are on the crystal's structure and ground state.", "A non-collinear magnetic order, of which none was calculated, may be lower.", "r²SCAN can give a metal moments that are too large, or that the real one lacks, and can choose the wrong order.", "r²SCAN's large moments on Mn made several metals' volumes over 5% too large in our tests."], "caution": "The crystal's structure or ground state is in some doubt; see the notes after the results.", "values": {"is_altermagnet": false, "largest_spin_moment_within_a_sphere_μB": 3.2, "best_other_order_less_best_altermagnet_meV_per_magnetic_atom": -25}, "structure": {"cell": {"a": 5.089, "b": 8.96, "c": 8.559}, "sites": [["Zr", "8f", 0, 0.3355, 0.0617], ["Mn", "4c", 0, 0.8347, 0.25], ["Mn", "8g", 0.2473, 0.5872, 0.25], ["Ru", "4a", 0, 0, 0]], "relaxed_in": "r²SCAN", "starting_structure": "a calculated one from the Alexandria database"}, "ground_state": {"method": "r²SCAN", "program": "dft", "energy_above_hull_meV_per_atom": 43, "magnetic_order": "antiferromagnetic"}, "notes_on_the_results": {"notes": ["In the calculated order, spins are opposed in all of the Mn2–Mn2 pairs at 2.52 Å and in half of the Mn1–Mn2 pairs at 2.55 Å. An element's sites are numbered as they come in the structure. The real crystal's pattern can be another.", "It isn't an altermagnet, since a translation takes one spin's atoms to the other's, which makes the two spins' bands the same at every k-point. Of the orders that were searched, the best altermagnet lies 25 meV per Mn higher. That compares the best order of each sort on the structure and k-points of the search's rougher runs, and so leaves out what each gains by relaxing.", "The remaining notes are on the crystal's structure and ground state.", "In its magnetic order, a distortion strains the crystal by up to 0.2% and shifts atoms by up to 0.07 Å, which is averaged out in the structure that is given."]}}